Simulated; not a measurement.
{"formula": "Ce2Re2Si2C", "space_group": "C2/m", "property": "magnetic ground state among collinear orders", "method": {"name": "r²SCAN", "program": "dft", "known_error": "On compounds of Ce, Yb and the actinides in our tests, it told rightly whether a magnet has a net moment or is an antiferromagnet in 29 of 41, and gave moments to 30 of 43 that have no magnetic order. Its competing phases and elements may have used any of our builds. Put on one zero, their energies agreed within 0.13 meV per atom in nine of ten, but about one magnetic run in fifty ended in another state."}, "notes": ["The moments are spins alone, and a site's is that within a sphere whose radius is about 0.4 of its atom's shortest bond.", "The values with spin–orbit coupling rest on a further run, with no atom moved and the spins started along c. All the others leave it out. A small change in Ce's spin doesn't show that the coupling matters little.", "r²SCAN leaves the 4f electron of trivalent Ce at the Fermi level, which can make an insulator a metal. A partly filled 4f shell has several states in r²SCAN, and a calculation can end in one that is up to 0.1 eV per atom above the lowest.", "r²SCAN can give a metal moments that are too large, or that the real one lacks, and can choose the wrong order.", "The moment on Ce is the spin alone, without the orbital moment, which opposes the spin and is usually larger."], "caution": "Some of these results are doubtful; see the notes after them.", "structure": {"cell": {"a": 11.119, "b": 4.128, "c": 7.14, "beta": 128.87}, "sites": [["Ce", "4i", 0.4301, 0, 0.7], ["Re", "4i", 0.2052, 0, 0.0913], ["Si", "4i", 0.1508, 0, 0.7025], ["C", "2a", 0, 0, 0]], "relaxed_in": "r²SCAN", "starting_structure": "a calculated one from the Materials Project"}, "values": {"magnetic_order": "antiferromagnetic", "kind_of_order_is_decided_in_this_method": false, "net_moment_μB_per_formula_unit": 0.0, "site_moments_μB": {"Ce": [0.77, -0.77]}, "with_spin_orbit": {"sizes_of_spin_moments_μB": {"Ce": 0.73}}, "without_it_on_the_same_k_points": {"sizes_of_spin_moments_μB": {"Ce": 0.76}}, "list_of_orders": [{"order": "the ground state's order (spins opposed in none of the Ce–Ce pairs at 3.51 Å, none at 3.75 Å and all at 4.02 Å)", "energy_meV_per_magnetic_atom": -2.7}, {"order": "parallel spins", "energy_meV_per_magnetic_atom": 0}, {"order": "spins opposed in none of the Ce–Ce pairs at 3.51 Å, all at 3.75 Å and all at 4.02 Å", "energy_meV_per_magnetic_atom": 0.6}, {"order": "spins opposed in none of the Ce–Ce pairs at 3.51 Å, half at 3.75 Å and all at 4.02 Å", "energy_meV_per_magnetic_atom": 0.6}, {"order": "spins opposed in all of the Ce–Ce pairs at 3.51 Å, none at 3.75 Å and all at 4.02 Å", "energy_meV_per_magnetic_atom": 1.1}]}, "ground_state": {"method": "r²SCAN", "program": "dft", "energy_above_hull_meV_per_atom": 0}, "notes_on_the_results": {"notes": ["By their coarse meshes of k-points, the list's energies can be several meV off.", "The magnetic order is undecided, since the lowest states are too close to rank with confidence. One of them has a net moment of 1.8 μB per formula unit, and the values are for another. Spins are parallel out to 3.75 Å, and opposed in all of the Ce–Ce pairs at 4.02 Å and in none at 4.13 Å.", "This is the lowest state found from 14 collinear starts. The list's distances and energies, per Ce, are from rougher runs with fewer k-points, on the structure relaxed from parallel spins. With the two compared states relaxed and with the full k-points, this state lies 2.6 meV per Ce below parallel spins. The list leaves out further states, from +4.3 up."]}}